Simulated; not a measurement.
{"formula": "ZrZnGa6", "space_group": "Cmmm", "property": "relaxed structure and formation energy", "method": {"name": "r²SCAN", "program": "dft", "known_error": "On alloys and other crystals with few anions or none in our tests, it missed measured formation enthalpies by 0.05 eV per atom and volumes by 1.5% on average. Its competing phases and elements may have used any of our builds. Put on one zero, their energies agreed within 0.13 meV per atom in nine of ten, but about one magnetic run in fifty ended in another state."}, "notes": ["A learned potential took the relaxation's first steps, and DFT finished it. No distortion of lower symmetry was looked for, except any that an order of spins or orbitals brings, so the crystal may be unstable against one.", "The hull is built from a list of measured and predicted phases of these elements, in the same method. Most of those were relaxed by a learned potential and then loosely by DFT, which in a few left the potential's cell as it was.", "In our tests the cohesive energies of 22 transition metals missed by 0.4 eV per atom on average, and a compound carries its elements' errors in proportion.", "The states at the Fermi level are averaged over about 0.1 eV.", "A label such as Ga1 counts that element's sites, in the structure's order.", "The formation energy is relative to ω-Zr (lower in r²SCAN than its usual form), hcp Zn and α-Ga.", "Our list of phases has no other structure of this formula, so none was compared."], "caution": "Some of these results are doubtful; see the notes after them.", "values": {"formation_energy_eV_per_atom": -0.128, "energy_above_hull_meV_per_atom": 137, "cohesive_energy_eV_per_atom": 3.15, "band_gap_eV": 0.0, "states_at_fermi_level_per_eV_per_atom": 0.32, "unenhanced_sommerfeld_coefficient_mJ_per_K2_per_mol_of_atoms": 0.76, "density_g_per_cm3": 6.88, "volume_Å3_per_atom": 17.34, "magnetic_order": "antiferromagnetic", "kind_of_order_is_decided_in_this_method": false, "net_moment_μB_per_formula_unit": 0.0, "dimensions_of_bonding": 3, "is_polar": false, "nearest_neighbours_Å": {"Ga–Ga": 2.48, "Zn–Ga": 2.75, "Zr–Ga": 2.79}, "neighbours": {"Zr": "12 Ga (4 at 2.79, 4 at 3.03 and 4 at 3.11 Å) and 2 Zn at 3.03 Å", "Zn": "8 Ga (4 at 2.75 and 4 at 2.79 Å) and 2 Zr at 3.03 Å", "Ga1": "2 Zn at 2.79 Å, 2 Zr at 2.79 Å and 6 Ga (4 at 2.91 and 2 at 3.03 Å)", "Ga2": "5 Ga (1 at 2.48, 2 at 2.62 and 2 at 3.02 Å), 2 Zn at 2.75 Å and 2 Zr at 3.03 Å", "Ga3": "10 Ga at 2.62 to 3.14 Å and 2 Zr at 3.11 Å"}, "lowest_mixture_of_other_formulas": [{"formula": "ZrZnGa2", "space_group": "P4/mmm", "share_of_atoms": 0.5, "formation_energy_eV_per_atom": -0.529, "structure_is_by_analogy": true}, {"formula": "Ga", "share_of_atoms": 0.5}], "energy_above_that_mixture_meV_per_atom": 137}, "structure": {"cell": {"a": 6.06, "b": 9.351, "c": 4.897}, "sites": [["Zr", "2a", 0, 0, 0], ["Zn", "2b", 0.5, 0, 0], ["Ga", "4e", 0.25, 0.25, 0], ["Ga", "4h", 0.2952, 0, 0.5], ["Ga", "4j", 0, 0.2052, 0.5]], "relaxed_in": "r²SCAN", "before_relaxation": {"source": "a calculated one from the Alexandria database", "space_group": "Cmmm", "cell": {"a": 6.155, "b": 9.752, "c": 4.751}, "sites": [["Zr", "2a", 0, 0, 0], ["Zn", "2b", 0.5, 0, 0], ["Ga", "4e", 0.25, 0.25, 0], ["Ga", "4h", 0.2927, 0, 0.5], ["Ga", "4j", 0, 0.2168, 0.5]]}}, "notes_on_the_results": {"notes": ["The magnetic order is undecided, since the lowest states are too close to rank with confidence. DFT often gives a metal weak moments that the real one lacks, so this one's may not be real."]}, "run_times": {"relaxation_and_ground_state": ["The learned potential PET-MAD, first guess at the structure, which DFT may not use (8 atoms): 14 s on 4 vCPUs (Intel Xeon).", "r²SCAN single point, 7 runs (8 atoms): from 6 s (240 k-points, light settings) to 18 s (72 k-points, spin-polarised) on 4 vCPUs, summing to 74 s.", "r²SCAN single point, 11 runs (spin-polarised): from 5 s (16 atoms, 120 k-points, light settings) to 2.1 min (32 atoms, 168 k-points) on 16 vCPUs, summing to 4.5 min.", "r²SCAN relaxation, 5 runs (spin-polarised, 5 steps): from 13 s (8 atoms, 600 k-points) to 3.5 min (32 atoms, 168 k-points) on 16 vCPUs, summing to 5.2 min.", "r²SCAN single point with band energies (16 atoms, 336 k-points, bands at 165 k-points, spin-polarised): 45 s on 16 vCPUs (Intel Xeon).", "Together these used 2.9 vCPU-hours."]}}